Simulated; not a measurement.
{"formula": "CoMnV4O12", "space_group": "P1", "property": "surface energy and band edges", "of": {"face": "(0 1 1)", "terminations": ["4 O, with 2 V at 0.55 Å and 2 O at 2.24 Å beneath it as cut", "4 O, with 2 V at 0.55 Å and 2 O at 2.23 Å beneath it as cut"]}, "method": {"name": "r²SCAN+U (U = 2.3 eV on Co, 1.7 eV on Mn and 1 eV on V) on a slab, with HSE06 for the band edges that are marked so", "program": "dft", "known_error": "Magnets with a gap are untested, and on ten faces of other crystals ionisation energies were on average 0.8 eV too low in r²SCAN and 0.4 eV off in HSE06, and up to 1.7 and 1.1 too low. No slab in those tests had a U."}, "notes": ["The slab was started in the crystal's magnetic order, and no other was tried at the face.", "The band edges are the crystal's own, and leave out the face's states in the gap, which either side may hold.", "The moments are sizes, for each element's outermost atoms, however deep those lie. Each is within a sphere whose radius is about 0.4 of its atom's shortest bond, so a change in that bond at the face changes the value by that alone.", "The cut isn't flat, but goes round some atoms.", "The cut breaks 3.8 Co–O (2.04 to 2.05 Å) and 3.8 Mn–O (2.08 Å) bonds per nm², for the two new faces together.", "The slab's two sides differ, so its energy and stress are their means, and any pair of numbers is in the order of the terminations.", "The slab is bare and stoichiometric. A learned potential (PET-OMat) chose its cut and starting positions, from which r²SCAN+U relaxed it, with its middle held. A reconstruction may have been missed.", "The remaining notes are on the crystal's structure and ground state.", "In our tests on oxides, the gap in r²SCAN with a U missed measured ones by 0.5 eV on average, and was about as often too wide as too narrow.", "r²SCAN+U can choose the wrong magnetic order, or give one to a crystal that really has none.", "With a U, an order of the d orbitals can distort a crystal far more than it really does."], "caution": "Some of these results are doubtful; see the notes after them.", "structure": {"cell": {"a": 5.811, "b": 6.754, "c": 6.766, "alpha": 83.77, "beta": 74.69, "gamma": 74.46}, "sites": [["Co", "1a", 0, 0, 0], ["Mn", "1a", 0.4983, 0.1739, 0.826], ["V", "1a", 0.0076, 0.8804, 0.5231], ["V", "1a", 0.4955, 0.2932, 0.299], ["V", "1a", 0.504, 0.7016, 0.7037], ["V", "1a", 0.99, 0.4761, 0.1225], ["O", "1a", 0.0271, 0.9981, 0.2952], ["O", "1a", 0.1014, 0.286, 0.954], ["O", "1a", 0.2002, 0.4391, 0.2785], ["O", "1a", 0.3021, 0.731, 0.5419], ["O", "1a", 0.381, 0.892, 0.8718], ["O", "1a", 0.474, 0.1716, 0.5248], ["O", "1a", 0.5255, 0.475, 0.8242], ["O", "1a", 0.6161, 0.1259, 0.1079], ["O", "1a", 0.6972, 0.4545, 0.271], ["O", "1a", 0.7994, 0.7225, 0.5608], ["O", "1a", 0.8984, 0.0475, 0.7138], ["O", "1a", 0.9659, 0.7053, 0.0066]], "relaxed_in": "r²SCAN+U (U = 2.3 eV on Co, 1.7 eV on Mn and 1 eV on V)", "starting_structure": "a calculated one from the Materials Project", "slab": {"atoms": 90, "thickness_A": 23.5, "surface_cell": {"a": 5.81, "b": 9.03, "gamma": 90.1}}}, "values": {"mean_surface_energy_J_per_m2": 0.56, "ionisation_energy_eV": [7.93, 8.07], "electron_affinity_eV": [6.07, 6.21], "ionisation_energy_hse06_eV": [8.54, 8.69], "electron_affinity_hse06_eV": [5.77, 5.92], "filled_surface_states_above_valence_top_eV": 0.48, "mean_tensile_surface_stress_averaged_over_directions_N_per_m": 0.1, "outer_atoms_move_out_from_slab_middle_A": [{"O": {"least": -0.87, "greatest": 0.22}}, {"O": {"least": -0.69, "greatest": 0.14}}], "moment_within_spheres_of_topmost_atoms_μB": [{"Co": 2.53, "Mn": 4.06}, {"Co": 2.55, "Mn": 4.06}], "their_moment_within_spheres_in_the_crystal_μB": [{"Co": 2.6, "Mn": 4.1}, {"Co": 2.6, "Mn": 4.1}]}, "ground_state": {"method": "r²SCAN+U", "program": "dft", "energy_above_hull_meV_per_atom": 0, "magnetic_order": "ferromagnetic"}, "notes_on_the_results": {"notes": ["Relaxing moves O atoms by up to 1.2 Å, so the values are of a face that has rearranged, and may no longer end as it was cut.", "In HSE06 the crystal and the slab may have their open shells in different states, so its band edges are less sure.", "The surface stress isn't converged with thickness: a thinner slab gives 0.3 N/m.", "In the slab's middle, the orbitals that have a U started from the crystal's own filling. Near its faces they went on from a thinner slab's, which had started from that too. The free atoms were slightly shaken. Some or all of the outer Co ions ended in another filling than the crystal's. The outer ions' other fillings weren't searched, and one may lie lower.", "The remaining notes are on the crystal's structure and ground state.", "The crystal's structure is within 0.1 Å of space group C2.", "The crystal's relaxation began in space group C2 with 18 atoms in the primitive cell, and didn't keep that symmetry."]}, "run_times": {"this_property": ["The learned potential PET-OMat, first guess at the structure, which DFT may not use (18 atoms): 11 s on 4 vCPUs (AMD EPYC).", "The learned potential PET-OMat, screening and relaxations of candidate slabs, 3 runs (at most 96 atoms): from 73 s (1 face) to 5.9 min (13 faces) on 16 vCPUs, summing to 8.5 min.", "r²SCAN+U single point, 15 runs (spin-polarised): from 24 s (18 atoms, 48 k-points) to 15 min (90 atoms, 12 k-points, cell with vacuum) on 16 vCPUs, summing to 37 min.", "r²SCAN+U relaxation in a fixed cell, 9 runs (spin-polarised): from 35 s (18 atoms, 72 k-points, 5 steps) to 6.5 min (90 atoms, 6 k-points, cell with vacuum, 10 steps) on 16 vCPUs, summing to 23 min.", "r²SCAN+U single point with band energies, 4 runs (spin-polarised): from 9 s (18 atoms, 36 k-points, bands at 1 k-point) to 10 min (90 atoms, 12 k-points, bands at 22 k-points, cell with vacuum) on 16 vCPUs, summing to 20 min.", "HSE06 single point with band energies (18 atoms, 36 k-points, bands at 5 k-points, spin-polarised): 3.2 min on 16 vCPUs (Intel Xeon).", "HSE06 single point, 3 runs (6 k-points, spin-polarised, cell with vacuum): from 42 min (36 atoms) to 2.9 h (54 atoms) on 16 vCPUs (Intel Xeon), summing to 5.5 h.", "Together these used 112 vCPU-hours.", "These runs were for 3 cuts of its faces together."]}}